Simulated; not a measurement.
{"formula": "Pt2InSn", "space_group": "Pmmn", "property": "orbital make-up of the electronic states", "method": {"name": "r²SCAN, with Löwdin's projections of the states", "program": "our DFT code", "known_error": "In our tests on 61 crystals, our DFT code and VASP agreed within 0.05 eV on a centre and 1 point on a share nine times in ten, but another choice of orbitals often changes a share by 10 to 60% of itself, and typically moves a centre by 0.1 eV, or by 0.3 for an early metal's d and 0.7 for a metal's p."}, "notes": ["Our DFT code projects the states on free atoms' orbitals, made orthogonal by Löwdin's method, and our own script averages over energy, so counts and shares are approximate.", "A shell's centre is the mean energy of the middle 80% of its filled states, over all its element's atoms, and its marks are the means around their 10% and 90% points. Its count includes its share of the bonds, so a formally empty shell has one too.", "Energies are from the Fermi level, and states are counted down to −12 eV, or −17 for In 5s, In 5p, Sn 5s and Sn 5p. A shell may have gaps between its marks, so its centre is a mean and needn't be a level. Weight in a distant band can pull a mark far out, and the centre too.", "Densities of states are of both spins, and are converged to about 5%, except beside narrow peaks and in dips. Those at the Fermi level are averaged over about 0.1 eV, so beside a steep edge they take in its tail.", "The rest of the states lies in shells that aren't named, such as most elements' outer s, or in no orbital, as between the atoms. Most metals' empty p shells aren't projected on, so their neighbours' counts and shares take in part of that weight.", "These states are calculated without spin–orbit coupling, which would split In 5p, Pt 5d and Sn 5p."], "values": {"filled_shells": {"Pt 5d": {"electrons_per_atom": 9.0, "centre_eV": -3.56, "lower_mark_eV": -5.5, "upper_mark_eV": -2.0}, "In 5s": {"electrons_per_atom": 1.2, "centre_eV": -5.69, "lower_mark_eV": -8.0, "upper_mark_eV": -1.4}, "In 5p": {"electrons_per_atom": 1.9, "centre_eV": -3.62, "lower_mark_eV": -7.7, "upper_mark_eV": -0.6}, "Sn 5s": {"electrons_per_atom": 1.5, "centre_eV": -7.69, "lower_mark_eV": -10.0, "upper_mark_eV": -1.8}, "Sn 5p": {"electrons_per_atom": 2.4, "centre_eV": -3.92, "lower_mark_eV": -7.1, "upper_mark_eV": -0.6}}, "states_at_the_fermi_level_per_eV_per_atom": 0.34, "mean_states_per_eV_per_atom_in_ranges_from_the_fermi_level": {"−1.5 to 0 eV": 0.35, "−0.3 to 0 eV": 0.34, "0 to 0.3 eV": 0.35, "0 to 1.5 eV": 0.37}, "shares_at_the_fermi_level_percent": {"Sn 5p": 29, "Pt 5d": 28, "In 5p": 24, "In 5s": 5, "Sn 5s": 5, "the rest": 8}, "states_at_the_fermi_level_per_eV_per_atom_of_its_element": {"Pt 5d": 0.19, "In 5s": 0.07, "In 5p": 0.33, "Sn 5s": 0.068, "Sn 5p": 0.4}}, "structure": {"origin_choice": 2, "cell": {"a": 4.109, "b": 5.518, "c": 7.162}, "sites": [["Pt", "4e", 0.25, 0.5015, 0.2427], ["In", "2a", 0.25, 0.25, 0.5781], ["Sn", "2b", 0.25, 0.75, 0.9132]], "relaxed_in": "r²SCAN", "starting_structure": "a calculated one from the Alexandria database"}, "ground_state": {"method": "r²SCAN", "program": "our DFT code", "energy_above_hull_meV_per_atom": 0, "magnetic_order": "none"}, "notes_on_the_results": {"notes": ["Within 1.5 eV of the Fermi level the density of states, per eV and atom and averaged over about 0.1 eV, is highest (0.46) at the lower end of that range. Within 1.5 eV of the Fermi level it is lowest (0.30) at −1.10 eV.", "The remaining notes are on the crystal's structure and ground state.", "The crystal's relaxation began in space group P2_1/m with 8 atoms in the primitive cell, and ended within 0.03 Å of the higher symmetry of space group Pmmn."]}, "run_times": {"this_property": ["Our DFT code, r²SCAN single point with density of states (8 atoms, 315 k-points, 1,728-point k-mesh for the density of states): 38 s on 16 vCPUs (AMD EPYC)."]}}